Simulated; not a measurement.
{"formula": "Gd2HfN3", "space_group": "P-3m1", "property": "plasma frequency and Fermi velocity", "method": {"name": "r²SCAN", "program": "The DFT code and BoltzTraP2 26.3.1", "known_error": "In our tests on 28 metals, its plasma frequencies missed the measured ones by 13% in the median and were mostly too high, most of all in the magnets Fe and FeSn, at 1.7 and 2.6 times the measured."}, "notes": ["BoltzTraP2 interpolated the bands from 290 irreducible k-points. The sums over the Fermi surface are at 300 K, without spin–orbit coupling. The plasma frequency is Drude's, unscreened. All electrons are taken to have one mean free path λ, which isn't calculated. Correlations that make electrons heavier are left out.", "These are the figures of the magnetic order that is given, and can change much with that order.", "The remaining notes are on the crystal's structure and ground state.", "r²SCAN can choose the wrong magnetic order in a metal."], "caution": "The crystal's structure or ground state is in some doubt; see the notes after the results.", "structure": {"cell": {"a": 3.371, "c": 8.441}, "sites": [["Gd", "2d", "1/3", "2/3", 0.33], ["Hf", "1a", 0, 0, 0], ["N", "1b", 0, 0, 0.5], ["N", "2d", "1/3", "2/3", 0.8577]], "relaxed_in": "r²SCAN", "starting_structure": "a calculated one from the Open Quantum Materials Database"}, "values": {"plasma_frequency_eV": 4.74, "rms_fermi_velocity_1e5_m_per_s": 8.16, "resistivity_times_mean_free_path_1e-16_ohm_m2": 18.3, "lowest_plasma_frequency_eV": 3.52, "highest_plasma_frequency_eV": 5.25, "resistivity_times_mean_free_path_along_best_axis_1e-16_ohm_m2": 15.2, "resistivity_times_mean_free_path_along_worst_axis_1e-16_ohm_m2": 30.6}, "ground_state": {"method": "r²SCAN", "program": "dft", "energy_above_hull_meV_per_atom": 11, "magnetic_order": "antiferromagnetic", "kind_of_order_is_decided_in_this_method": false}, "notes_on_the_results": {"notes": ["The plasma frequency is 5.25 eV in the ab plane and 3.52 along c, with a root mean square of 4.74. On their own k-mesh, these sums have 0.18 states per eV and atom at the Fermi level.", "The resistivity times λ is 15.2 × 10⁻¹⁶ Ω m² in the ab plane and 30.6 along c, with a harmonic mean of 18.3.", "The remaining notes are on the crystal's structure and ground state.", "The magnetic order is undecided, since the lowest states are too close to rank with confidence."]}, "run_times": {"this_property": ["r²SCAN single point with band energies, 3 runs (6 atoms, 1,125 k-points, spin-polarised): from 8 s (bands at 119 k-points) to 12 s (bands at 320 k-points) on 16 vCPUs (AMD EPYC), summing to 31 s.", "BoltzTraP2, band interpolation and Boltzmann transport, 2 runs (6 atoms, 4 bands): 7 s (119 irreducible k-points) and 8 s (290 irreducible k-points) on 4 vCPUs (AMD EPYC).", "Together these used 9.3 vCPU-minutes."]}}